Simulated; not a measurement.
{"material": "A free film of monoclinic (P2₁/c) Hf0.5Zr0.5O2 with (-111) faces, 8 layers of cations thick, at its crystal's own lattice, bare", "series": ["A free film of monoclinic (P2₁/c) Hf0.5Zr0.5O2 with (-111) faces, at its crystal's own lattice, bare. What changes is the thickness.", "A free film of a compound in the phase monoclinic (P2₁/c) with (-111) faces, 8 layers of cations thick, at its crystal's own lattice, bare. What changes is the compound.", "A free film of monoclinic (P2₁/c) Hf0.5Zr0.5O2 with (-111) faces, 8 layers of cations thick, bare. What changes is the strain.", "A free film of monoclinic (P2₁/c) Hf0.5Zr0.5O2 with (-111) faces, 8 layers of cations thick, at its crystal's own lattice, with both faces ended alike. What changes is the ending.", "A free film of Hf0.5Zr0.5O2 with faces that come from the fluorite cube's {111}, 8 layers of cations thick, at its crystal's own lattice, bare. What changes is the phase and its face."], "method": "Plane-wave PAW DFT in VASP 6.6.1, with static nuclei and a 600 eV cutoff, on a neutral periodic film of Zr16Hf16O64 with 14 Å of vacuum and a dipole correction. It was cut from the crystal's r²SCAN+rVV10 structure (indexed on a cell of 5.107, 5.209 and 5.268 Å at 90.0°, 99.2° and 90.0°), with a face of 6.726 × 7.295 Å at 63.6°. Hf and Zr fill alternate planes, which cross the film. Energies are on a 1×2 k-mesh that is shifted off Γ. Levels are on a 2×2 one with Γ, which can miss a band's edge, and so are HSE06's energies, as differences from r²SCAN+rVV10's. One-shot HSE06 is HSE06's energy and levels on r²SCAN+rVV10's orbitals, without self-consistency. There is no vibrational energy, substrate or electrode. The learned potential PET-MAD, with an electrostatic term of ours, relaxed 512 arrangements of a face on 1 cut between the layers of cations, with the inside held, and then 10 whole films. It also relaxed 3 starts made from the forms that like films take at another thickness or strain, in a smaller cell or in a like compound, or from its own with Hf and Zr exchanged. With steps from PET-MAD, r²SCAN+rVV10 relaxed 1 structure. No larger cell was searched, and no other phase unless this film or a like one fell into it. Every atom was free, with no symmetry. The other functionals' values are single points on that structure and on its crystal's. By our own marks, a film keeps its phase if at most a twentieth of its middle layers' bonds break, as few are new, and as vectors they lie within 0.42 Å of the crystal's on average. A bond that moves by over 1.2 Å counts as broken.", "known_errors": ["r²SCAN+rVV10's bare surface energies, as means over Wulff shapes, against 17 measured on oxides, nearly all by calorimetry on powders: 28% off on average (our mark is 25%), and 7 are too large in size; the changes between them are 79% off (mark 50%), and 37 of 49 go the right way. This missed our marks. The measurements disagree too: monoclinic ZrO2 has 3.45 J/m² by its heat of solution (Radha et al., 2009), and 1.93 by that of adsorbing water (Drazin and Castro, 2015).", "r²SCAN+rVV10's shifts of the outer atoms, against 18 from diffraction on TiO2, Al2O3, MgO and ZnO: 64% off on average (our mark is 40%), and 12 are too large in size; 16 of 18 have the right sign. This missed our marks.", "The crystals' ionisation energies in HSE06, one-shot or self-consistent, against 9 from photoemission on oxides and GaN: 7% off on average (our mark is 10%), and 3 are too large in size; the changes between them are 71% off (mark 50%), and 24 of 27 go the right way. This missed our marks.", "A search with twice the effort, from another seed, found a lower form, by over 0.02 J/m², in 0 of 40 bare films that keep their phase. The largest gain was 0.00 J/m², or 0% of their mean surface energy.", "The records give the forms so found, but a film with no such start may have missed as much.", "In PBEsol, Quantum ESPRESSO's energies for each area differ from VASP's by 1.1% on average, in 82 of our bare films.", "On average over the 306 of our bare Hf0.5Zr0.5O2 films that had both, one-shot HSE06 differs from self-consistent HSE06 by 0.2% in the energy for each area, +0.05 eV (+0.6%) in the ionisation energy and +0.13 eV (+2.4%) in the gap."], "thickness_at_the_crystal's_density_nm": 2.52, "r²SCAN+rVV10_phase": "Of the 134 bonds that its middle has as cut, it has broken 0, and it has made 0 new. As vectors they lie 0.01 Å from the crystal's. The coordination there is 6.7. So it keeps its phase.", "energies": {"about": "The film's energy over that of its crystal, for the area of its two faces, so it's their mean.", "surface_energy_J_per_m2": {"r²SCAN+rVV10": 1.428, "r²SCAN": 1.195, "PBEsol": 1.125, "LDA": 1.34, "one-shot HSE06": 1.08, "spread_as_percent_of_the_main_value": 24}, "the_compound's_usual_phase": "monoclinic (P2₁/c)", "the_film's_energy_over_that_phase's_crystal_meV_per_cation": {"r²SCAN+rVV10": 245.0, "r²SCAN": 204.9, "PBEsol": 193.0, "LDA": 229.8, "one-shot HSE06": 185.3}}, "r²SCAN+rVV10_stress": {"about": "The film's stress beyond its crystal's, as the mean of its two faces. It's positive where a face would shrink, and x is along the cell's first axis.", "surface_stress_N_per_m": {"xx": 3.78, "yy": 2.27, "xy": 0.13}}, "levels_eV": {"the_top's_vacuum_over_the_bottom's": {"r²SCAN+rVV10": -0.03, "r²SCAN": -0.03, "PBEsol": -0.02, "LDA": -0.03}, "about_the_edges": "Against the vacuum beside each face. The film's own edges are its last filled and first empty levels, wherever in the film they lie. The crystal's edges are those of the bulk, placed by the mean potential at the middle layers' cations, so they leave out surface states and confinement.", "the_film's_own_edges": {"r²SCAN+rVV10": {"top": {"ionisation_energy": 6.81, "electron_affinity": 2.9}, "bottom": {"ionisation_energy": 6.84, "electron_affinity": 2.93}, "gap": 3.9}, "one-shot HSE06": {"top": {"ionisation_energy": 7.56, "electron_affinity": 2.45}, "bottom": {"ionisation_energy": 7.59, "electron_affinity": 2.48}, "gap": 5.1}}, "the_crystal's_edges": {"r²SCAN+rVV10": {"top": {"ionisation_energy": 7.21, "electron_affinity": 2.94}, "bottom": {"ionisation_energy": 7.24, "electron_affinity": 2.97}, "gap": 4.27}, "one-shot HSE06": {"top": {"ionisation_energy": 7.94, "electron_affinity": 2.49}, "bottom": {"ionisation_energy": 7.97, "electron_affinity": 2.52}, "gap": 5.44}}}, "r²SCAN+rVV10_structure": {"about": "Coordinations are Hoppe's effective ones, with their weighted bond lengths. An anion's charge is Bader's, with its hydrogens'. A face's anions are those down to 1.2 Å under its outer layer of cations.", "space_group_within_0.05_A": "P1", "its_cut_leaves_two_like_faces": true, "the_crystal": {"coordination": 6.7, "bond_A": 2.134, "bader_charge_e": 2.67, "anions": ["4 O on 3 cations at 2.09 Å, -1.31 e", "4 O on 4 cations at 2.20 Å, -1.36 e"]}, "layers_of_cations_from_the_top": {"coordination": [5.8, 6.8, 6.7, 6.7, 6.7, 6.7, 6.8, 5.8], "bond_A": [2.114, 2.134, 2.133, 2.134, 2.134, 2.134, 2.134, 2.115], "bader_charge_e": [2.63, 2.67, 2.67, 2.67, 2.67, 2.67, 2.67, 2.63]}, "spacings_between_them_A": [3.165, 3.151, 3.15, 3.149, 3.149, 3.149, 3.159], "their_changes_from_the_crystal's_percent": [0.6, 0.1, 0.1, 0.1, 0.1, 0.1, 0.4], "each_face's_anions_and_any_foreign_ones_inside": {"top": ["1 O on 2 cations at 1.97 Å, -1.21 e", "4 O on 3 cations at 2.14 Å, -1.33 e", "2 O on 4 cations at 2.19 Å, -1.36 e"], "bottom": ["1 O on 2 cations at 1.98 Å, -1.21 e", "4 O on 3 cations at 2.14 Å, -1.33 e", "2 O on 4 cations at 2.19 Å, -1.36 e"]}, "cell_A": [[6.726, 0.0, 0.0], [3.239, 6.537, 0.0], [0.0, 0.0, 38.5]], "fractional_positions": {"O": "0.8574 0.1226 0.8185; 0.2398 0.2553 0.8074; 0.7658 0.7714 0.8045; 0.4752 0.4321 0.7941; 0.2074 0.7960 0.7887; 0.8792 0.4432 0.7681; 0.4353 0.9671 0.7626; 0.7865 0.0935 0.7535; 0.1755 0.5074 0.7374; 0.5366 0.6208 0.7276; 0.0874 0.1471 0.7215; 0.7785 0.7914 0.7096; 0.4997 0.1697 0.6980; 0.1811 0.8161 0.6872; 0.7400 0.3429 0.6820; 0.1001 0.4601 0.6723; 0.4826 0.8619 0.6547; 0.8408 0.9905 0.6453; 0.3964 0.5152 0.6395; 0.0836 0.1608 0.6283; 0.8065 0.5346 0.6161; 0.4853 0.1848 0.6054; 0.0472 0.7077 0.6004; 0.3999 0.8323 0.5901; 0.7899 0.2260 0.5728; 0.1463 0.3555 0.5635; 0.7018 0.8811 0.5578; 0.3897 0.5263 0.5469; 0.1117 0.9001 0.5339; 0.7909 0.5502 0.5237; 0.3527 0.0736 0.5184; 0.7051 0.1986 0.5082; 0.0960 0.5907 0.4912; 0.4520 0.7211 0.4817; 0.0075 0.2466 0.4759; 0.6954 0.8917 0.4651; 0.4173 0.2655 0.4520; 0.0966 0.9156 0.4418; 0.6584 0.4392 0.4367; 0.0109 0.5639 0.4266; 0.4015 0.9563 0.4094; 0.7577 0.0866 0.3998; 0.3131 0.6121 0.3942; 0.0007 0.2572 0.3831; 0.7234 0.6306 0.3705; 0.4021 0.2814 0.3602; 0.9640 0.8042 0.3548; 0.3176 0.9289 0.3447; 0.7030 0.3265 0.3274; 0.0652 0.4515 0.3182; 0.6175 0.9800 0.3123; 0.3084 0.6222 0.3014; 0.0286 0.9995 0.2890; 0.7110 0.6489 0.2782; 0.2687 0.1732 0.2725; 0.6241 0.2852 0.2624; 0.0184 0.6894 0.2461; 0.3697 0.8255 0.2371; 0.9215 0.3514 0.2319; 0.6038 0.9923 0.2127; 0.3356 0.3528 0.2037; 0.0275 0.0257 0.1957; 0.5679 0.5353 0.1930; 0.9430 0.6652 0.1815", "Hf": "0.6016 0.1094 0.7949; 0.5569 0.6630 0.7808; 0.8988 0.4791 0.7133; 0.8554 0.0318 0.7020; 0.2011 0.8507 0.6315; 0.1599 0.4001 0.6202; 0.5060 0.2158 0.5497; 0.4654 0.7659 0.5385; 0.8116 0.5815 0.4680; 0.7710 0.1311 0.4567; 0.1180 0.9467 0.3859; 0.0762 0.4971 0.3751; 0.4222 0.3134 0.3047; 0.3855 0.8592 0.2924; 0.7341 0.6787 0.2191; 0.6867 0.2374 0.2117", "Zr": "0.1178 0.5540 0.7887; 0.0647 0.1132 0.7819; 0.4159 0.9363 0.7072; 0.3799 0.4806 0.6950; 0.7262 0.2977 0.6245; 0.6837 0.8478 0.6138; 0.0313 0.6638 0.5430; 0.9903 0.2131 0.5317; 0.3369 0.0292 0.4610; 0.2959 0.5788 0.4501; 0.6424 0.3945 0.3795; 0.6009 0.9436 0.3681; 0.9480 0.7626 0.2975; 0.9047 0.3146 0.2867; 0.2462 0.1294 0.2185; 0.1978 0.6797 0.2039"}}, "run_times": ["a crystal's r²SCAN+rVV10 relaxation in VASP, with steps from PET-MAD (12 atoms): 255 s on 16 vCPUs (AMD EPYC).", "a search of the faces with the learned potential PET-MAD, 2 runs (96 atoms): 241 to 839 s each on 16 vCPUs (AMD EPYC, Intel Xeon).", "a film's r²SCAN+rVV10 relaxation in VASP, with steps from PET-MAD (96 atoms): 1,022 s on 32 vCPUs (Intel Xeon).", "relaxations with the learned potential PET-MAD (96 atoms): 93 s on 8 vCPUs (Intel Xeon).", "a film's single points in VASP, in r²SCAN+rVV10, r²SCAN, PBEsol and the LDA, with Bader's charges by critic2 (96 atoms): 2,022 s on 32 vCPUs (Intel Xeon).", "a film's one-shot HSE06 single point in VASP, after one in r²SCAN+rVV10 (96 atoms): 2,191 s on 32 vCPUs (AMD EPYC).", "a crystal's single points in VASP, in r²SCAN+rVV10, r²SCAN, PBEsol and the LDA, with Bader's charges by critic2 (12 atoms): 233 s on 8 vCPUs (AMD EPYC).", "a crystal's one-shot HSE06 single point in VASP, after one in r²SCAN+rVV10, 2 runs (12 atoms): 210 to 269 s each on 8 vCPUs (AMD EPYC).", "a crystal's single points in VASP, in r²SCAN+rVV10, r²SCAN, PBEsol and the LDA, with Bader's charges by critic2 (12 atoms): 322 s on 16 vCPUs (AMD EPYC)."]}